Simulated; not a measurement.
{"material": "amorphous Y₀.₉La₀.₁O₁.₅ on Si₃Ge", "family": "amorphous insulators on silicon, germanium and other cubic channels", "design": {"channel": "Si3Ge", "host": "Y", "guest": "La", "share": 0.1, "nitrogen": 0}, "what": "one periodic stack of amorphous Y₀.₉La₀.₁O₁.₅ and Si₃Ge(001), with two interfaces", "formula": "La4Y40Ge24O82Si64", "method": "A stack is periodic, with two abrupt interfaces on Si₃Ge(001), and has no native oxide, interlayer, hydrogen or fixed charge. The insulator has just enough extra anions to take the electrons of the faces' cut bonds. The channel is an unstrained, ordered cell of eight atoms, and not a random alloy. The insulator was melted and quenched between the faces by the learned potential PET-MAD, with every mass set to 25 u, under restraints that keep the channel whole, its back bonds free of anions, the anions apart and the film unpolarised. Then r²SCAN relaxed it for up to about eight steps at one k-point, with the channel's inner planes held, and lined up the two sides by the potentials at their atoms. The insulator's edges are medians over 6 cells of the glass alone, which PET-MAD quenched and r²SCAN relaxed. They are from PBE0 with 1/ε∞ of exact exchange, in one snapshot of PET-MAD's zero-point and 300 K vibrations. The channel's edges are HSE06's at r²SCAN's lattice, with the valence edge raised as spin–orbit coupling raises r²SCAN's. The code is our DFT code, but for the channel's lattice and spin–orbit shift and the glass's ε∞, which are VASP's.", "check_against_measurements": {"summary": "This method failed its check, against internal photoemission from one group on 12 channels and photoemission from seven groups on silicon. Between channels, a change in the insulator's conduction edge over the channel's valence edge was 0.68 eV off (root mean square), where 0.5 was allowed and predicting no change gives 0.70. A change of insulator was 0.69 eV off for electrons, against 0.64, and 0.87 for holes, against 0.92. Without silica, both were about twice as far off as predicting no change. Against internal photoemission, the conduction edges of insulators other than silica lay 0.5 eV too low on silicon, on average, and 0.5 eV too high on germanium. Barriers for holes were 0.7 eV too high on average, and Al₂O₃'s and HfO₂'s on silicon 0.9 to 2.3 eV too high. Nine of the alloy channels weren't compared, SiGe among them. The channel's gap, which the barrier for electrons subtracts, is unchecked, as are the density, the permittivity and the bonds.", "properties": {}}, "caveats": ["The potential feels no long-range field, and it sets where the ions near the interface end up, and so the interface's dipole. Melting eight pairs again in r²SCAN moved their mean barriers by up to 0.7 eV, and the standard errors leave that out.", "A stack has a gap if r²SCAN gives it over 0.3 eV at its one k-point. The others are averaged in, and the mean is unsound if they are the majority.", "By our own rule, a cell is partly crystallised if its cations' strongest Bragg peak is over half a perfect crystal's. Glassy ones have 0.15 to 0.4 of it, and some lie between.", "The hybrid's gaps of these glasses can miss those of real films by about 2 eV either way. Silica's is 9.9 eV against a measured 8.9 (Afanas'ev and Stesmans, 2000)."], "against_photoemission": "This very pair wasn't compared. In the check's Y₂O₃ on Si, the insulator's conduction edge over the channel's valence edge is 0.13 eV below the median of 2 series of measurements (whose values span 0.4 eV), and the barrier for holes is 0.14 eV below the median of 2 series of measurements (whose values span 0.8 eV). This design may miss by another amount.", "this_stack": {"electron_barrier_ev": 1.377, "hole_barrier_ev": 3.269, "r2scan_gap_at_one_k_point_ev": 0.851}, "mean_of_all_stacks": {"electron_barrier_ev": 1.807, "hole_barrier_ev": 2.84, "percent_with_a_gap": 100.0}, "partly_crystallised": false, "strongest_bragg_peak_of_the_cations": 0.286, "mean_atom_of_the_channel_faces": {"bonds_to_insulator_anions": 2.062, "bonds_to_insulator_cations": 0.0, "bonds_along_the_face": 0.0, "share_with_under_four_bonds": 0.062}, "largest_force_left_ev_angstrom": 0.4, "quench_ps": 14.1, "structure_from_learned_potential": {"lattice_angstrom": [[10.99, 0.0, 0.0], [0.0, 10.99, 0.0], [0.0, 0.0, 31.586]], "sites_fractional": [["Si", 0.9833, 0.9767, 0.4356], ["Si", 0.2673, 0.2852, 0.4321], ["Si", 0.9859, 0.4768, 0.4341], ["Si", 0.2652, 0.7831, 0.4433], ["Si", 0.4759, 0.985, 0.4341], ["Si", 0.7807, 0.2715, 0.4338], ["Si", 0.4803, 0.4962, 0.4321], ["Si", 0.7828, 0.7657, 0.441], ["Ge", 0.1226, 0.3768, 0.3882], ["Si", 0.3717, 0.1293, 0.3923], ["Ge", 0.1233, 0.8686, 0.3933], ["Si", 0.3687, 0.6398, 0.3946], ["Ge", 0.6257, 0.3759, 0.3928], ["Si", 0.8814, 0.1238, 0.3926], ["Ge", 0.6254, 0.867, 0.3969], ["Si", 0.8819, 0.6283, 0.3937], ["Si", 0.9994, 0.2459, 0.347], ["Ge", 0.247, 0.0014, 0.3486], ["Si", 0.0017, 0.7471, 0.3479], ["Ge", 0.2528, 0.5091, 0.3478], ["Si", 0.5007, 0.2492, 0.3484], ["Ge", 0.7484, 0.9995, 0.35], ["Si", 0.5007, 0.7496, 0.3494], ["Ge", 0.7522, 0.5049, 0.3488], ["Si", 0.1236, 0.1264, 0.3044], ["Si", 0.3764, 0.3736, 0.3044], ["Si", 0.1236, 0.6264, 0.3044], ["Si", 0.3764, 0.8736, 0.3044], ["Si", 0.6236, 0.1264, 0.3044], ["Si", 0.8764, 0.3736, 0.3044], ["Si", 0.6236, 0.6264, 0.3044], ["Si", 0.8764, 0.8736, 0.3044], ["Si", 0.9986, 0.0014, 0.2619], ["Si", 0.2514, 0.2486, 0.2619], ["Si", 0.9986, 0.5014, 0.2619], ["Si", 0.2514, 0.7486, 0.2619], ["Si", 0.4986, 0.0014, 0.2619], ["Si", 0.7514, 0.2486, 0.2619], ["Si", 0.4986, 0.5014, 0.2619], ["Si", 0.7514, 0.7486, 0.2619], ["Ge", 0.1236, 0.3736, 0.2184], ["Si", 0.3764, 0.1264, 0.2184], ["Ge", 0.1236, 0.8736, 0.2184], ["Si", 0.3764, 0.6264, 0.2184], ["Ge", 0.6236, 0.3736, 0.2184], ["Si", 0.8764, 0.1264, 0.2184], ["Ge", 0.6236, 0.8736, 0.2184], ["Si", 0.8764, 0.6264, 0.2184], ["Si", 0.9986, 0.2486, 0.174], ["Ge", 0.2514, 0.0014, 0.174], ["Si", 0.9986, 0.7486, 0.174], ["Ge", 0.2514, 0.5014, 0.174], ["Si", 0.4986, 0.2486, 0.174], ["Ge", 0.7514, 0.0014, 0.174], ["Si", 0.4986, 0.7486, 0.174], ["Ge", 0.7514, 0.5014, 0.174], ["Si", 0.1236, 0.1264, 0.1305], ["Si", 0.3764, 0.3736, 0.1305], ["Si", 0.1236, 0.6264, 0.1305], ["Si", 0.3764, 0.8736, 0.1305], ["Si", 0.6236, 0.1264, 0.1305], ["Si", 0.8764, 0.3736, 0.1305], ["Si", 0.6236, 0.6264, 0.1305], ["Si", 0.8764, 0.8736, 0.1305], ["Si", 0.0011, 0.9967, 0.0876], ["Si", 0.2513, 0.2513, 0.087], ["Si", 0.9973, 0.4991, 0.0888], ["Si", 0.2557, 0.7485, 0.0868], ["Si", 0.4982, 0.0025, 0.0848], ["Si", 0.7532, 0.2486, 0.0886], ["Si", 0.4995, 0.4991, 0.087], ["Si", 0.7496, 0.7518, 0.0863], ["Ge", 0.1108, 0.3643, 0.0446], ["Si", 0.3852, 0.1429, 0.0417], ["Ge", 0.1334, 0.8764, 0.0428], ["Si", 0.3763, 0.6232, 0.0417], ["Ge", 0.6135, 0.3572, 0.0448], ["Si", 0.8789, 0.124, 0.0456], ["Ge", 0.617, 0.8669, 0.0386], ["Si", 0.8821, 0.6281, 0.0456], ["Si", 0.0161, 0.2169, 0.9973], ["Ge", 0.2492, 0.022, 0.9959], ["Si", 0.0252, 0.7301, 0.0019], ["Ge", 0.2212, 0.5085, 0.0023], ["Si", 0.4954, 0.2164, 0.9795], ["Ge", 0.7348, 0.0242, 0.9992], ["Si", 0.5236, 0.7102, 0.9941], ["Ge", 0.7469, 0.4982, 0.0044], ["Y", 0.411, 0.882, 0.7825], ["Y", 0.1363, 0.5826, 0.6328], ["O", 0.9479, 0.0438, 0.7518], ["O", 0.682, 0.4994, 0.6844], ["O", 0.6829, 0.1629, 0.6933], ["O", 0.4846, 0.683, 0.7652], ["O", 0.8424, 0.2572, 0.8662], ["O", 0.3182, 0.9458, 0.7074], ["O", 0.4916, 0.7369, 0.9455], ["O", 0.382, 0.3996, 0.5414], ["Y", 0.4891, 0.5373, 0.821], ["Y", 0.2615, 0.2673, 0.8034], ["O", 0.2301, 0.9924, 0.796], ["Y", 0.9521, 0.6033, 0.9146], ["O", 0.1899, 0.2075, 0.7391], ["O", 0.1444, 0.2906, 0.5688], ["Y", 0.4158, 0.7731, 0.8822], ["O", 0.2624, 0.4323, 0.9569], ["O", 0.5359, 0.541, 0.4761], ["O", 0.8051, 0.6904, 0.7597], ["O", 0.5137, 0.0064, 0.6341], ["La", 0.4612, 0.107, 0.6962], ["O", 0.0256, 0.0491, 0.8776], ["O", 0.038, 0.5575, 0.7929], ["O", 0.6659, 0.1133, 0.5534], ["O", 0.9608, 0.8205, 0.5604], ["O", 0.0697, 0.9951, 0.6658], ["Y", 0.7973, 0.4985, 0.6243], ["O", 0.6225, 0.5966, 0.6027], ["O", 0.2959, 0.93, 0.8976], ["O", 0.2081, 0.7497, 0.4889], ["Y", 0.5675, 0.8015, 0.6267], ["O", 0.5688, 0.4206, 0.8736], ["O", 0.7563, 0.1837, 0.7779], ["O", 0.8278, 0.3019, 0.6083], ["O", 0.9652, 0.7875, 0.9604], ["O", 0.6075, 0.1591, 0.8872], ["Y", 0.2014, 0.4401, 0.5255], ["O", 0.2834, 0.1631, 0.6505], ["O", 0.7938, 0.4703, 0.9497], ["Y", 0.6769, 0.1607, 0.6203], ["Y", 0.744, 0.0124, 0.7319], ["O", 0.5338, 0.0515, 0.4744], ["O", 0.5877, 0.6825, 0.8533], ["O", 0.0495, 0.5199, 0.4781], ["O", 0.8499, 0.0286, 0.6149], ["Y", 0.6469, 0.5801, 0.5328], ["O", 0.0592, 0.0221, 0.4754], ["O", 0.8745, 0.8823, 0.4546], ["Y", 0.3414, 0.5735, 0.7317], ["O", 0.261, 0.252, 0.8738], ["O", 0.8336, 0.9167, 0.8398], ["O", 0.7704, 0.6941, 0.4863], ["Y", 0.4918, 0.4847, 0.645], ["O", 0.2846, 0.7547, 0.8242], ["O", 0.6485, 0.3872, 0.5385], ["Y", 0.9828, 0.2409, 0.7394], ["O", 0.0532, 0.4501, 0.8781], ["Y", 0.1484, 0.0108, 0.7341], ["Y", 0.1572, 0.9011, 0.8533], ["La", 0.4977, 0.9706, 0.5436], ["O", 0.1581, 0.5381, 0.7032], ["O", 0.105, 0.6156, 0.981], ["La", 0.5176, 0.2722, 0.5021], ["O", 0.3779, 0.3857, 0.4438], ["O", 0.8766, 0.4059, 0.7472], ["O", 0.4708, 0.6665, 0.6756], ["Y", 0.186, 0.8036, 0.5581], ["O", 0.3725, 0.8362, 0.5859], ["O", 0.6264, 0.1429, 0.9836], ["Y", 0.6416, 0.6828, 0.7194], ["Y", 0.8914, 0.9034, 0.9094], ["O", 0.8807, 0.3776, 0.4504], ["O", 0.124, 0.6012, 0.561], ["O", 0.0412, 0.2523, 0.8094], ["O", 0.8157, 0.5483, 0.8606], ["O", 0.6106, 0.4194, 0.7839], ["Y", 0.6899, 0.3469, 0.7299], ["Y", 0.8251, 0.9806, 0.547], ["O", 0.126, 0.1287, 0.9792], ["Y", 0.2613, 0.953, 0.6374], ["Y", 0.624, 0.261, 0.8295], ["Y", 0.8267, 0.3084, 0.5359], ["O", 0.7183, 0.8271, 0.6769], ["O", 0.9464, 0.1464, 0.5453], ["Y", 0.6539, 0.5818, 0.9106], ["O", 0.7903, 0.7342, 0.9054], ["O", 0.1508, 0.7753, 0.6289], ["Y", 0.7728, 0.73, 0.8312], ["O", 0.6636, 0.8489, 0.5665], ["O", 0.5613, 0.9681, 0.7436], ["Y", 0.1809, 0.5873, 0.8411], ["O", 0.9501, 0.2648, 0.9545], ["O", 0.1578, 0.9994, 0.5783], ["O", 0.9412, 0.6099, 0.6538], ["O", 0.0299, 0.2855, 0.6736], ["Y", 0.4215, 0.084, 0.8777], ["O", 0.7331, 0.222, 0.4784], ["O", 0.8436, 0.5251, 0.5538], ["O", 0.5245, 0.2893, 0.628], ["Y", 0.9548, 0.6534, 0.5222], ["Y", 0.9619, 0.5785, 0.7323], ["Y", 0.0072, 0.1653, 0.6172], ["Y", 0.1461, 0.1262, 0.5247], ["Y", 0.3892, 0.3799, 0.911], ["O", 0.3043, 0.4695, 0.7931], ["Y", 0.9194, 0.4205, 0.8252], ["O", 0.5437, 0.3458, 0.9593], ["O", 0.411, 0.4056, 0.7068], ["O", 0.8017, 0.037, 0.948], ["Y", 0.2241, 0.3324, 0.6845], ["Y", 0.8977, 0.0973, 0.8241], ["O", 0.4417, 0.1945, 0.8144], ["La", 0.9381, 0.8455, 0.6385], ["O", 0.3738, 0.8857, 0.4531], ["O", 0.4016, 0.1709, 0.9433], ["O", 0.3578, 0.562, 0.8775], ["O", 0.3688, 0.1379, 0.5412], ["Y", 0.7394, 0.2459, 0.9284], ["O", 0.4852, 0.9223, 0.8422], ["O", 0.0525, 0.7326, 0.8736], ["O", 0.6336, 0.6106, 0.9863], ["Y", 0.0699, 0.2464, 0.896], ["O", 0.2048, 0.27, 0.4782], ["O", 0.2899, 0.4467, 0.6292], ["Y", 0.3463, 0.2667, 0.5932]]}, "structure_after_r2scan": {"lattice_angstrom": [[10.99, 0.0, 0.0], [0.0, 10.99, 0.0], [0.0, 0.0, 31.586]], "sites_fractional": [["Si", 0.9756, 0.9779, 0.4371], ["Si", 0.2667, 0.2859, 0.432], ["Si", 0.9847, 0.4777, 0.4339], ["Si", 0.266, 0.7839, 0.4432], ["Si", 0.4749, 0.987, 0.4342], ["Si", 0.7787, 0.2722, 0.4348], ["Si", 0.4778, 0.4973, 0.4333], ["Si", 0.7786, 0.7623, 0.4386], ["Ge", 0.1217, 0.3771, 0.3882], ["Si", 0.3718, 0.1305, 0.3925], ["Ge", 0.1216, 0.8729, 0.3951], ["Si", 0.3681, 0.6398, 0.395], ["Ge", 0.6232, 0.3769, 0.3942], ["Si", 0.8789, 0.1264, 0.3932], ["Ge", 0.6213, 0.8667, 0.3967], ["Si", 0.8826, 0.6288, 0.3928], ["Si", 0.9988, 0.2455, 0.3469], ["Ge", 0.2471, 0.0021, 0.3487], ["Si", 0.0031, 0.7491, 0.3479], ["Ge", 0.2529, 0.5091, 0.3477], ["Si", 0.501, 0.25, 0.3485], ["Ge", 0.7484, 0.999, 0.35], ["Si", 0.4992, 0.7488, 0.3488], ["Ge", 0.752, 0.5035, 0.3488], ["Si", 0.1236, 0.1264, 0.3044], ["Si", 0.3764, 0.3736, 0.3044], ["Si", 0.1236, 0.6264, 0.3044], ["Si", 0.3764, 0.8736, 0.3044], ["Si", 0.6236, 0.1264, 0.3044], ["Si", 0.8764, 0.3736, 0.3044], ["Si", 0.6236, 0.6264, 0.3044], ["Si", 0.8764, 0.8736, 0.3044], ["Si", 0.9986, 0.0014, 0.2619], ["Si", 0.2514, 0.2486, 0.2619], ["Si", 0.9986, 0.5014, 0.2619], ["Si", 0.2514, 0.7486, 0.2619], ["Si", 0.4986, 0.0014, 0.2619], ["Si", 0.7514, 0.2486, 0.2619], ["Si", 0.4986, 0.5014, 0.2619], ["Si", 0.7514, 0.7486, 0.2619], ["Ge", 0.1236, 0.3736, 0.2184], ["Si", 0.3764, 0.1264, 0.2184], ["Ge", 0.1236, 0.8736, 0.2184], ["Si", 0.3764, 0.6264, 0.2184], ["Ge", 0.6236, 0.3736, 0.2184], ["Si", 0.8764, 0.1264, 0.2184], ["Ge", 0.6236, 0.8736, 0.2184], ["Si", 0.8764, 0.6264, 0.2184], ["Si", 0.9986, 0.2486, 0.174], ["Ge", 0.2514, 0.0014, 0.174], ["Si", 0.9986, 0.7486, 0.174], ["Ge", 0.2514, 0.5014, 0.174], ["Si", 0.4986, 0.2486, 0.174], ["Ge", 0.7514, 0.0014, 0.174], ["Si", 0.4986, 0.7486, 0.174], ["Ge", 0.7514, 0.5014, 0.174], ["Si", 0.1236, 0.1264, 0.1305], ["Si", 0.3764, 0.3736, 0.1305], ["Si", 0.1236, 0.6264, 0.1305], ["Si", 0.3764, 0.8736, 0.1305], ["Si", 0.6236, 0.1264, 0.1305], ["Si", 0.8764, 0.3736, 0.1305], ["Si", 0.6236, 0.6264, 0.1305], ["Si", 0.8764, 0.8736, 0.1305], ["Si", 0.0051, 0.9926, 0.0867], ["Si", 0.2472, 0.2557, 0.0885], ["Si", 0.9945, 0.502, 0.0893], ["Si", 0.2532, 0.7488, 0.0854], ["Si", 0.4996, 0.0019, 0.0859], ["Si", 0.7541, 0.2489, 0.0889], ["Si", 0.4973, 0.5012, 0.0869], ["Si", 0.7479, 0.7529, 0.0863], ["Ge", 0.1074, 0.3677, 0.0458], ["Si", 0.3948, 0.1563, 0.048], ["Ge", 0.1362, 0.8761, 0.039], ["Si", 0.3709, 0.6191, 0.0393], ["Ge", 0.6121, 0.3577, 0.0466], ["Si", 0.8797, 0.1218, 0.0462], ["Ge", 0.6152, 0.8686, 0.0382], ["Si", 0.8774, 0.6281, 0.0454], ["Si", 0.0129, 0.2232, 0.9995], ["Ge", 0.265, 0.0576, 0.9936], ["Si", 0.0212, 0.7298, 0.0025], ["Ge", 0.2113, 0.5021, 0.9987], ["Si", 0.4829, 0.2047, 0.9832], ["Ge", 0.7321, 0.0282, 0.0001], ["Si", 0.5182, 0.7135, 0.9947], ["Ge", 0.7381, 0.4998, 0.005], ["Y", 0.4031, 0.8832, 0.7816], ["Y", 0.1295, 0.5777, 0.6333], ["O", 0.9461, 0.0603, 0.7556], ["O", 0.6756, 0.4941, 0.6849], ["O", 0.6833, 0.1607, 0.6967], ["O", 0.4682, 0.6856, 0.7662], ["O", 0.8211, 0.2684, 0.8667], ["O", 0.3149, 0.9452, 0.71], ["O", 0.4891, 0.744, 0.9457], ["O", 0.3799, 0.395, 0.5428], ["Y", 0.4838, 0.5481, 0.8213], ["Y", 0.2586, 0.2728, 0.8042], ["O", 0.2251, 0.004, 0.7976], ["Y", 0.9501, 0.613, 0.9152], ["O", 0.1843, 0.2152, 0.7411], ["O", 0.1451, 0.2903, 0.569], ["Y", 0.4099, 0.7822, 0.8827], ["O", 0.2246, 0.4162, 0.9515], ["O", 0.5282, 0.5455, 0.4777], ["O", 0.7954, 0.7024, 0.7591], ["O", 0.5248, 0.9966, 0.6314], ["La", 0.4675, 0.0939, 0.6893], ["O", 0.0268, 0.0671, 0.8816], ["O", 0.0254, 0.5703, 0.7929], ["O", 0.6664, 0.1002, 0.5536], ["O", 0.9539, 0.8228, 0.5578], ["O", 0.0612, 0.988, 0.6694], ["Y", 0.7883, 0.5007, 0.6256], ["O", 0.6097, 0.5838, 0.6031], ["O", 0.289, 0.9361, 0.8981], ["O", 0.2077, 0.7507, 0.489], ["Y", 0.556, 0.7813, 0.6223], ["O", 0.561, 0.4367, 0.8767], ["O", 0.7402, 0.1852, 0.7836], ["O", 0.8247, 0.3049, 0.608], ["O", 0.9605, 0.7903, 0.9612], ["O", 0.585, 0.178, 0.8933], ["Y", 0.2016, 0.4402, 0.5254], ["O", 0.2807, 0.1559, 0.6515], ["O", 0.7793, 0.4684, 0.95], ["Y", 0.6835, 0.1561, 0.6191], ["Y", 0.7431, 0.0282, 0.743], ["O", 0.534, 0.053, 0.4745], ["O", 0.5846, 0.6943, 0.8529], ["O", 0.0463, 0.5165, 0.4791], ["O", 0.8517, 0.0294, 0.6109], ["Y", 0.641, 0.5944, 0.533], ["O", 0.0311, 0.0151, 0.4825], ["O", 0.8649, 0.8818, 0.4525], ["Y", 0.3374, 0.5707, 0.7305], ["O", 0.267, 0.2583, 0.8765], ["O", 0.8405, 0.9277, 0.8401], ["O", 0.7698, 0.6886, 0.4836], ["Y", 0.4901, 0.4749, 0.6466], ["O", 0.2765, 0.7657, 0.8249], ["O", 0.6479, 0.3907, 0.5384], ["Y", 0.9809, 0.2527, 0.7392], ["O", 0.0496, 0.4593, 0.8788], ["Y", 0.1442, 0.0197, 0.735], ["Y", 0.1506, 0.9117, 0.8539], ["La", 0.4962, 0.9648, 0.543], ["O", 0.1527, 0.5333, 0.704], ["O", 0.0969, 0.6141, 0.9797], ["La", 0.5198, 0.2729, 0.5028], ["O", 0.3755, 0.3864, 0.4455], ["O", 0.8651, 0.4096, 0.7493], ["O", 0.4607, 0.6591, 0.6765], ["Y", 0.1771, 0.8027, 0.558], ["O", 0.3573, 0.8393, 0.5866], ["O", 0.6215, 0.1476, 0.9855], ["Y", 0.6273, 0.7135, 0.7202], ["Y", 0.8924, 0.9123, 0.9108], ["O", 0.8777, 0.3804, 0.4501], ["O", 0.1205, 0.6001, 0.5611], ["O", 0.0359, 0.2671, 0.8102], ["O", 0.8125, 0.5602, 0.862], ["O", 0.6087, 0.4277, 0.788], ["Y", 0.6741, 0.352, 0.7319], ["Y", 0.8413, 0.9967, 0.54], ["O", 0.1319, 0.1534, 0.9768], ["Y", 0.2451, 0.9452, 0.6391], ["Y", 0.6192, 0.2732, 0.8341], ["Y", 0.829, 0.3253, 0.5356], ["O", 0.7166, 0.7954, 0.6644], ["O", 0.9475, 0.1612, 0.5453], ["Y", 0.6523, 0.596, 0.9105], ["O", 0.7878, 0.7467, 0.9054], ["O", 0.1394, 0.7709, 0.6287], ["Y", 0.7732, 0.7407, 0.8315], ["O", 0.6355, 0.8103, 0.5592], ["O", 0.5763, 0.9244, 0.7405], ["Y", 0.1732, 0.5973, 0.8398], ["O", 0.9422, 0.273, 0.9577], ["O", 0.1424, 0.0047, 0.581], ["O", 0.9376, 0.6043, 0.6553], ["O", 0.0309, 0.2843, 0.6731], ["Y", 0.4141, 0.0892, 0.8769], ["O", 0.7388, 0.2214, 0.4805], ["O", 0.839, 0.5333, 0.5551], ["O", 0.52, 0.2746, 0.6303], ["Y", 0.9501, 0.6542, 0.5207], ["Y", 0.9462, 0.5829, 0.7314], ["Y", 0.0078, 0.1644, 0.6161], ["Y", 0.1462, 0.1273, 0.5248], ["Y", 0.3816, 0.3977, 0.9103], ["O", 0.2987, 0.4746, 0.7955], ["Y", 0.9136, 0.4298, 0.8262], ["O", 0.502, 0.3364, 0.9621], ["O", 0.4114, 0.3987, 0.7093], ["O", 0.7943, 0.0432, 0.9479], ["Y", 0.2248, 0.3285, 0.6847], ["Y", 0.9028, 0.1151, 0.8284], ["O", 0.4389, 0.2021, 0.8156], ["La", 0.9241, 0.8422, 0.636], ["O", 0.3721, 0.8888, 0.4538], ["O", 0.3852, 0.1262, 0.953], ["O", 0.3493, 0.5766, 0.8788], ["O", 0.3619, 0.1324, 0.5413], ["Y", 0.7355, 0.2537, 0.9311], ["O", 0.4781, 0.9314, 0.8412], ["O", 0.0475, 0.7421, 0.8742], ["O", 0.6259, 0.6117, 0.9862], ["Y", 0.0845, 0.2664, 0.905], ["O", 0.2014, 0.2678, 0.4779], ["O", 0.2882, 0.442, 0.6304], ["Y", 0.3433, 0.2612, 0.5931]]}, "definitions": "The barrier for holes is the channel's valence edge less the insulator's, and that for electrons is the insulator's conduction edge less the channel's. By our own rule, the glass's valence edge passes over one filled level for every 20 anions, which in oxides usually puts it 0.2 to 0.7 eV under the highest, and with nitrogen can put it further. Its conduction edge passes over up to as many empty levels that are spread over fewer than ten atoms.", "run_times": ["r²SCAN and HSE06 on the channel's crystal in our DFT code (8 atoms): 120 s on 16 vCPUs (Intel Xeon).", "melt, quench and vibrations of the glass with PET-MAD, 6 runs (100 atoms): 885 to 1,551 s each on 4 vCPUs (AMD EPYC, Intel Xeon).", "r²SCAN relaxation of the glass in our DFT code, 6 runs (100 atoms): 104 to 495 s each on 16 vCPUs (AMD EPYC, Intel Xeon).", "levels of the glass in our DFT code, once with HSE06 and twice with dielectric-dependent PBE0, 6 runs (100 atoms): 211 to 516 s each on 16 vCPUs (AMD EPYC, Intel Xeon).", "melt and quench of the insulator on the channel with PET-MAD, 10 runs (214 atoms): 561 to 1,478 s each on 16 vCPUs (AMD EPYC, Intel Xeon).", "r²SCAN relaxation of the stack in our DFT code, 10 runs (214 atoms): 145 to 557 s each on 16 vCPUs (AMD EPYC, Intel Xeon)."]}